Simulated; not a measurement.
{"formula": "Rb2Na2GeS4", "space_group": "C2/c", "property": "spin–orbit splittings at the band edges", "method": {"name": "r²SCAN with spin–orbit coupling", "program": "dft", "known_error": "In our tests on 11 semiconductors with no atom heavier than tellurium, r²SCAN's split-off energies were typically 5% under the measured ones (in Carrier and Wei, arXiv:cond-mat/0403409), while its gaps are usually too narrow, and its spin splittings have had only one test against measurement (Sakano et al., arXiv:1205.3005)."}, "notes": ["The bands, and so the gap, were made self-consistent with spin–orbit coupling, with no atom moved.", "The crystal has an inversion, which with time reversal keeps every level twofold, so no band's spins are split.", "The remaining notes are on the crystal's structure and ground state.", "The gap in r²SCAN+rVV10 is typically 20 to 30% too narrow, by our tests."], "structure": {"cell": {"a": 7.582, "b": 21.09, "c": 6.851, "beta": 115.89}, "sites": [["Rb", "4e", 0, 0.0602, 0.25], ["Rb", "4e", 0, 0.816, 0.25], ["Na", "4e", 0, 0.2606, 0.25], ["Na", "4e", 0, 0.4589, 0.25], ["Ge", "4e", 0, 0.6212, 0.25], ["S", "8f", 0.1793, 0.3189, 0.6356], ["S", "8f", 0.2113, 0.4376, 0.0179]], "relaxed_in": "r²SCAN+rVV10", "starting_structure": "a guess, made by putting other elements into another crystal's structure, and relaxing or resizing it with learned potentials"}, "values": {"r²SCAN_gap_without_the_coupling_eV": 2.91, "r²SCAN_gap_with_the_coupling_eV": 2.91, "valence_top_at": "Γ", "conduction_bottom_at": "Γ", "valence_spin_splitting_meV": 0, "valence_spin_splitting_coefficient_α_eV_Å": 0, "conduction_spin_splitting_meV": 0, "conduction_spin_splitting_coefficient_α_eV_Å": 0}, "ground_state": {"method": "r²SCAN+rVV10", "program": "dft", "energy_above_hull_meV_per_atom": 0, "magnetic_order": "none"}, "notes_on_the_results": {"notes": ["Without the coupling, neither edge is a threefold level that lies clear of the other bands, so no split-off energy is given."]}, "run_times": {"this_property": ["r²SCAN single point (18 atoms, 24 k-points): 24 s on 4 vCPUs (Intel Xeon).", "r²SCAN single point (18 atoms, 81 k-points): 9 s on 16 vCPUs (AMD EPYC).", "r²SCAN single point with band energies (18 atoms, 24 k-points, bands at 60 k-points): 10 s on 16 vCPUs (AMD EPYC).", "r²SCAN single point with band energies (18 atoms, 24 k-points, bands at 5 k-points): 25 s on 4 vCPUs (Intel Xeon).", "r²SCAN+SOC single point with band energies (18 atoms, 24 k-points, with a search for the band edges over many further k-points): 14 s on 16 vCPUs (AMD EPYC).", "Together these used 12 vCPU-minutes."]}}